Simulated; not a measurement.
{"material": "amorphous SiO₂/largely crystalline HfO₂ with an oxide layer of 75% Ga and 25% Nd", "family": "dipole layers between amorphous silica and largely crystalline hafnia", "design": {"dopant": "Ga", "codopant": "Nd", "share": 25}, "added_cations_1e14_per_cm2": {"Ga": 5.44, "Nd": 1.81}, "method": "Learned potentials made this structure. NEP89 quenched the two films, and PET-MAD relaxed them, and then, with every mass set to 25 u, melted the middle of the stack at 5000 K, held it at 3200 K for 4.5 ps, cooled it to 1400 K in 9 ps and then to 100 K, and relaxed it. r²SCAN in our DFT code at 500 eV (PAW, Γ point, dipole correction) then relaxed it for up to 12 steps, towards 0.12 eV/Å. Atoms tagged 0 stayed where the potentials put them, and those tagged 2 moved as one body. The undoped stacks' and crystalline oxides' values were calculated beforehand in our DFT code, with the same PAW files. A threshold shift is the vacuum step of a blank, which is the same stack with a layer of HfO₂, less this stack's. The learned potential is poor for open 4f shells, so it melted La in place of Nd, and only the DFT relaxation tells the two apart. There Nd is trivalent, with its 4f electrons held in the core, so their levels are left out of the gap.", "check_against_measurements": "This method missed its check: for six elements, differences between mean shifts were 0.32 V off, where 0.25 was allowed and predicting no change gives 0.44. That supports a large change's direction, and not its size. The other quantities are unchecked. No measured shift was compared for Ga. No measured shift was compared for Nd.", "limits": "There is no silicon channel, gate metal or fixed charge, and the layer was put at the interface by hand. The potentials have no explicit long-range electrostatics. PET-MAD's energies favour large dipoles more than r²SCAN's do, so it probably exaggerates differences between layers. The slab's free faces can set its gap. The melt's height is fixed by an assumed volume for each oxide, which the added thickness mostly repeats.", "note": "This is one small glass. Its step scatters from glass to glass by 0.6 to 1.2 V, depending on the layer, so only the mean of many is a prediction. A state's shares are as our DFT code divides it among the atoms, and another division would give other shares.", "caution": "Some of these results are doubtful; see the notes after them.", "zero_of_the_shifts": "The blank only adds HfO₂ to HfO₂, which should shift nothing, yet its vacuum step lies 0.26 ± 0.05 V from that of the stack with no layer, for an unknown cause. So the zero of these shifts is unsure by about that much, and those from the blank were mostly more negative than the measured ones. This layer's mean shift is negative from the blank and positive from the stack with no layer, so the calculation doesn't show which way it moves a threshold.", "threshold_shift_of_all_cells_V": {"mean": -0.177, "standard_error": 0.075, "cells": 128, "mean_from_the_stack_with_no_layer": 0.088}, "r2SCAN": {"vacuum_step_hafnia_less_silica_eV": -2.376, "slab_gap_eV": 3.655, "highest_filled_state_shares": {"Si": 0.03, "O": 0.95, "Hf": 0.0, "Ga": 0.02, "Nd": 0.0}, "lowest_empty_state_shares": {"Si": 0.03, "O": 0.5, "Hf": 0.24, "Ga": 0.21, "Nd": 0.02}, "threshold_shift_V": 1.525, "largest_force_left_eV_per_angstrom": 0.069, "dopants": {"Ga": {"effective_coordination_number": 4.19, "oxygen_bond_angstrom": 1.883, "share_of_its_oxygens_on_Si": 0.5, "share_of_its_oxygens_on_Hf": 0.58}, "Nd": {"effective_coordination_number": 5.59, "oxygen_bond_angstrom": 2.444, "share_of_its_oxygens_on_Si": 0.58, "share_of_its_oxygens_on_Hf": 0.42}}, "Si_O_Si_bridges": 39, "oxygens_on_one_Si": 18, "O_O_bonds": 0}, "structure_from_the_learned_potentials": {"cell_angstrom": [10.5, 10.5, 29.0], "elements": "Si O Si O O O O O O Si O O O O Si Si O Si O Si O O O O Si O Si Si O O Si O O Si Si Si O O O Si O Si O O O Si Si Si Si O O O O O O O O O O O Si Si O O Si O O Si O O O O O O O Hf Hf O O Hf O O O Hf O O Hf O Hf O O Hf O Hf O O Hf Hf O O Hf O O Hf O O O O Hf Hf Hf O O O O O Hf O Hf O O O O O O O O Hf Hf O O O Hf Hf Hf O O O O O O Hf Hf O O Ga O O O O Ga Nd Ga O Ga Ga Ga O O O O O O Nd", "tags": "00010100001101010001111001111001111101100101001000011001000111011110001111212111112121212121211111221211212122221112212222211211122122121222122211111111111111111111", "positions_angstrom": [[9.522, 5.212, 6.626], [1.116, 10.161, 7.837], [8.882, 2.516, 6.62], [2.74, 0.803, 17.829], [2.77, 6.05, 5.794], [6.59, 3.068, 13.444], [8.828, 3.955, 5.843], [6.67, 3.954, 9.192], [2.35, 8.626, 5.912], [1.227, 9.735, 6.247], [9.75, 0.6, 13.42], [0.84, 7.999, 13.066], [7.623, 1.512, 6.352], [4.553, 8.14, 10.393], [9.323, 7.994, 6.566], [3.28, 4.467, 9.394], [2.025, 3.406, 5.532], [4.542, 7.228, 9.077], [2.175, 1.933, 7.582], [2.05, 9.71, 10.889], [9.0, 1.141, 10.943], [0.674, 1.792, 9.637], [4.428, 1.473, 13.228], [5.944, 7.46, 8.258], [6.15, 8.318, 6.878], [3.129, 9.298, 12.082], [3.21, 7.046, 16.374], [10.401, 8.103, 9.596], [2.714, 0.168, 9.76], [8.635, 5.38, 7.994], [1.447, 2.0, 6.125], [7.35, 9.664, 10.786], [6.049, 2.049, 11.084], [7.113, 9.599, 12.392], [0.999, 6.808, 14.163], [10.27, 1.202, 11.998], [1.71, 0.561, 5.404], [4.191, 3.151, 9.683], [5.69, 8.89, 12.61], [3.375, 7.465, 6.362], [9.518, 6.581, 5.784], [5.927, 1.806, 12.696], [7.717, 8.217, 6.458], [4.257, 5.75, 9.688], [3.365, 7.484, 7.988], [2.111, 4.739, 6.508], [5.278, 9.272, 16.465], [8.258, 4.146, 8.969], [6.875, 0.624, 7.519], [3.033, 4.495, 7.803], [9.944, 7.774, 8.072], [9.986, 6.646, 14.736], [0.25, 2.752, 12.202], [5.924, 9.937, 6.971], [8.842, 2.826, 8.217], [9.834, 9.561, 9.967], [4.935, 7.755, 5.907], [0.576, 4.932, 7.006], [10.242, 9.147, 5.878], [1.448, 8.379, 10.139], [8.506, 10.44, 9.95], [5.726, 2.678, 9.634], [5.98, 1.523, 8.511], [9.712, 7.118, 10.695], [4.378, 8.223, 11.985], [9.208, 4.213, 10.276], [3.842, 8.49, 16.867], [1.67, 0.915, 8.734], [10.326, 1.927, 6.248], [8.086, 10.448, 8.364], [1.906, 4.459, 10.214], [1.064, 0.148, 11.814], [4.832, 1.324, 19.982], [8.075, 8.961, 19.605], [1.231, 4.664, 23.591], [8.162, 10.422, 18.066], [8.236, 6.109, 22.061], [6.558, 6.424, 17.903], [9.776, 9.057, 17.858], [1.009, 10.383, 17.89], [9.221, 2.989, 14.961], [1.076, 1.118, 19.847], [6.479, 2.273, 21.585], [9.969, 7.785, 19.44], [1.224, 2.221, 23.529], [1.44, 8.809, 19.164], [2.98, 3.516, 23.168], [9.898, 6.401, 18.002], [6.481, 3.523, 23.172], [2.039, 3.736, 19.24], [4.734, 9.915, 23.588], [5.073, 4.945, 17.981], [9.978, 7.516, 21.57], [0.984, 4.979, 18.223], [6.716, 1.409, 17.9], [4.644, 8.669, 19.651], [7.384, 4.064, 14.932], [8.251, 5.068, 18.403], [6.484, 10.243, 21.775], [8.237, 9.921, 23.586], [0.578, 3.791, 14.543], [2.984, 4.987, 21.776], [5.874, 8.356, 15.258], [3.023, 2.038, 19.342], [9.981, 10.242, 21.764], [8.288, 5.093, 16.464], [2.979, 2.266, 21.58], [2.725, 6.346, 17.777], [4.734, 0.858, 22.066], [9.984, 8.77, 23.154], [1.232, 0.855, 22.053], [9.973, 2.27, 21.574], [5.934, 3.583, 16.194], [8.356, 10.307, 16.014], [1.359, 2.04, 14.725], [8.232, 2.228, 23.537], [4.734, 6.106, 22.064], [1.19, 6.372, 19.933], [2.985, 8.768, 23.158], [6.494, 7.521, 21.579], [2.988, 7.515, 21.575], [2.986, 10.239, 21.767], [4.728, 4.667, 23.596], [6.926, 5.946, 14.35], [4.864, 0.303, 16.028], [1.234, 7.473, 23.523], [4.63, 6.028, 19.708], [9.831, 0.945, 15.32], [6.42, 7.818, 19.447], [8.244, 7.477, 23.536], [6.483, 4.994, 21.782], [8.266, 1.264, 19.885], [8.232, 0.862, 22.059], [1.233, 6.101, 22.057], [3.019, 7.597, 19.521], [4.727, 2.224, 23.542], [6.599, 3.961, 18.993], [4.739, 7.474, 23.534], [8.233, 4.672, 23.593], [9.983, 4.988, 21.772], [9.793, 3.841, 18.905], [6.489, 8.771, 23.164], [9.979, 3.517, 23.164], [1.235, 9.915, 23.578], [0.886, 10.256, 15.887], [9.712, 7.907, 12.301], [4.163, 6.964, 12.982], [1.052, 4.412, 16.348], [1.421, 5.351, 13.623], [6.942, 0.55, 13.047], [0.38, 3.48, 10.417], [2.78, 0.356, 14.2], [5.317, 1.94, 16.846], [9.901, 1.206, 17.766], [6.483, 2.16, 19.632], [9.976, 2.132, 19.581], [5.318, 6.764, 14.372], [6.417, 9.154, 17.646], [2.079, 7.358, 15.294], [8.227, 6.414, 19.957], [4.403, 6.038, 15.926], [4.249, 3.065, 17.957], [8.258, 8.635, 13.095], [8.28, 7.559, 15.808]]}, "structure_after_r2SCAN": {"cell_angstrom": [10.5, 10.5, 29.0], "elements": "Si O Si O O O O O O Si O O O O Si Si O Si O Si O O O O Si O Si Si O O Si O O Si Si Si O O O Si O Si O O O Si Si Si Si O O O O O O O O O O O Si Si O O Si O O Si O O O O O O O Hf Hf O O Hf O O O Hf O O Hf O Hf O O Hf O Hf O O Hf Hf O O Hf O O Hf O O O O Hf Hf Hf O O O O O Hf O Hf O O O O O O O O Hf Hf O O O Hf Hf Hf O O O O O O Hf Hf O O Ga O O O O Ga Nd Ga O Ga Ga Ga O O O O O O Nd", "tags": "00010100001101010001111001111001111101100101001000011001000111011110001111212111112121212121211111221211212122221112212222211211122122121222122211111111111111111111", "positions_angstrom": [[9.522, 5.212, 6.626], [1.116, 10.161, 7.837], [8.882, 2.516, 6.62], [2.542, 0.675, 17.53], [2.77, 6.05, 5.794], [6.365, 3.026, 13.308], [8.828, 3.955, 5.843], [6.67, 3.954, 9.192], [2.35, 8.626, 5.912], [1.227, 9.735, 6.247], [9.6, 0.558, 13.224], [0.857, 7.992, 12.862], [7.623, 1.512, 6.352], [4.463, 8.212, 10.326], [9.323, 7.994, 6.566], [3.282, 4.487, 9.389], [2.025, 3.406, 5.532], [4.542, 7.228, 9.077], [2.175, 1.933, 7.582], [2.0, 9.699, 10.867], [8.95, 1.209, 10.822], [0.683, 1.796, 9.656], [4.252, 1.417, 13.101], [5.944, 7.46, 8.258], [6.15, 8.318, 6.878], [3.087, 9.332, 12.066], [3.019, 6.909, 16.111], [10.349, 8.097, 9.616], [2.696, 0.16, 9.762], [8.635, 5.38, 7.994], [1.447, 2.0, 6.125], [7.339, 9.653, 10.785], [5.986, 1.948, 11.012], [7.042, 9.548, 12.372], [0.93, 6.703, 13.835], [10.222, 1.202, 11.865], [1.71, 0.561, 5.404], [4.18, 3.167, 9.674], [5.662, 8.734, 12.528], [3.375, 7.465, 6.362], [9.518, 6.581, 5.784], [5.752, 1.722, 12.6], [7.717, 8.217, 6.458], [4.268, 5.761, 9.707], [3.365, 7.484, 7.988], [2.111, 4.739, 6.508], [5.084, 9.18, 16.209], [8.258, 4.146, 8.969], [6.875, 0.624, 7.519], [3.033, 4.495, 7.803], [9.944, 7.774, 8.072], [9.761, 6.548, 14.046], [0.198, 2.755, 12.146], [5.924, 9.937, 6.971], [8.842, 2.826, 8.217], [9.823, 9.576, 9.982], [4.935, 7.755, 5.907], [0.576, 4.932, 7.006], [10.242, 9.147, 5.878], [1.41, 8.368, 10.123], [8.481, 10.43, 9.937], [5.707, 2.681, 9.607], [5.98, 1.523, 8.511], [9.609, 7.106, 10.663], [4.286, 8.22, 11.911], [9.206, 4.223, 10.276], [3.64, 8.381, 16.535], [1.67, 0.915, 8.734], [10.326, 1.927, 6.248], [8.086, 10.448, 8.364], [1.899, 4.488, 10.197], [1.063, 0.189, 11.805], [4.631, 1.246, 19.668], [7.862, 8.848, 19.324], [1.011, 4.571, 23.283], [7.936, 10.304, 17.785], [8.016, 6.016, 21.753], [6.325, 6.318, 17.6], [9.575, 8.984, 17.596], [0.805, 10.271, 17.607], [9.047, 2.945, 14.723], [0.858, 1.029, 19.542], [6.259, 2.18, 21.277], [9.762, 7.694, 19.145], [1.004, 2.127, 23.22], [1.24, 8.699, 18.876], [2.76, 3.423, 22.859], [9.701, 6.332, 17.713], [6.261, 3.43, 22.864], [1.844, 3.624, 18.886], [4.514, 9.821, 23.28], [4.846, 4.853, 17.689], [9.758, 7.423, 21.262], [0.765, 4.892, 17.92], [6.54, 1.338, 17.576], [4.421, 8.579, 19.353], [7.258, 4.054, 14.678], [8.032, 5.01, 18.076], [6.264, 10.15, 21.466], [8.017, 9.828, 23.278], [0.417, 3.697, 14.223], [2.764, 4.894, 21.468], [5.768, 8.228, 15.083], [2.82, 1.931, 19.011], [9.76, 10.149, 21.456], [8.161, 5.16, 16.141], [2.759, 2.173, 21.272], [2.609, 6.189, 17.528], [4.514, 0.764, 21.758], [9.764, 8.677, 22.846], [1.012, 0.761, 21.745], [9.752, 2.177, 21.266], [5.826, 3.573, 15.981], [8.169, 10.178, 15.753], [1.173, 1.975, 14.607], [8.012, 2.135, 23.229], [4.514, 6.012, 21.756], [0.978, 6.266, 19.637], [2.765, 8.675, 22.85], [6.274, 7.428, 21.271], [2.767, 7.421, 21.267], [2.766, 10.146, 21.459], [4.508, 4.573, 23.288], [6.804, 5.922, 14.041], [4.67, 0.2, 15.749], [1.013, 7.38, 23.215], [4.453, 5.952, 19.462], [9.632, 0.893, 15.119], [6.192, 7.708, 19.151], [8.023, 7.384, 23.228], [6.263, 4.901, 21.474], [8.054, 1.17, 19.581], [8.012, 0.768, 21.751], [1.013, 6.007, 21.749], [2.818, 7.493, 19.232], [4.507, 2.13, 23.233], [6.395, 3.88, 18.717], [4.519, 7.381, 23.226], [8.013, 4.578, 23.284], [9.762, 4.894, 21.464], [9.564, 3.756, 18.587], [6.269, 8.678, 22.856], [9.759, 3.424, 22.855], [1.015, 9.821, 23.27], [0.675, 10.147, 15.619], [9.588, 7.685, 12.361], [3.954, 6.945, 12.847], [0.81, 4.412, 16.04], [1.385, 5.243, 13.37], [6.759, 0.482, 13.033], [0.384, 3.51, 10.361], [2.569, 0.307, 14.032], [5.163, 1.879, 16.509], [9.699, 1.123, 17.465], [6.283, 2.082, 19.312], [9.758, 2.045, 19.255], [5.179, 6.678, 14.149], [6.18, 9.091, 17.422], [1.768, 7.176, 15.17], [8.012, 6.306, 19.652], [4.213, 5.916, 15.636], [4.05, 2.956, 17.616], [8.171, 8.597, 13.111], [8.113, 7.505, 15.413]]}, "notes_on_the_results": {"known_limit": "Where our DFT code holds a lanthanide's 4f shell in the core, it uses pslibrary's PAW files with an added f projector. That projector was set by agreement with VASP, so a repeat in VASP isn't wholly independent. "}, "run_times": ["melt and quench of 2 cells with the learned potential PET-MAD, 64 runs (164 atoms): 2,640 to 5,559 s each on 4 vCPUs (AMD EPYC, Intel Xeon).", "r²SCAN relaxation in our DFT code, 128 runs (164 atoms): 117 to 1,167 s each on 16 vCPUs (AMD EPYC, Intel Xeon).", "HSE06 single point in our DFT code, 4 runs (164 atoms): 481 to 775 s each on 16 vCPUs (AMD EPYC, Intel Xeon)."]}